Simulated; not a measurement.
{"formula": "PtCr2O8", "space_group": "C2/m", "property": "band gap under pressure", "method": {"name": "r²SCAN+rVV10, from cells of slightly less and more volume with the shape and atoms relaxed, at 0 K", "program": "dft", "known_error": "In our tests of r²SCAN on nine mostly stiff crystals without moments, the gap's dE/d ln V was on average 1.0 eV from the measured one and its dE/dP 7 meV per GPa, though a soft crystal's error per GPa can be many times that."}, "notes": ["Its molecules, chains or layers are only weakly bound to one another, so the modulus, and any slope per GPa, is rough.", "The slopes leave out spin–orbit coupling, which can change them."], "caution": "Some of these results are doubtful; see the notes after them.", "structure": {"cell": {"a": 8.384, "b": 5.516, "c": 5.968, "beta": 88.48}, "sites": [["Pt", "2a", 0, 0, 0], ["Cr", "4i", 0.3583, 0, 0.2491], ["O", "4i", 0.2307, 0, 0.04], ["O", "4i", 0.2732, 0, 0.4844], ["O", "8j", 0.0238, 0.251, 0.7658]], "relaxed_in": "r²SCAN+rVV10", "starting_structure": "a calculated one, made by putting other elements into a structure from the Materials Project or the Crystallography Open Database and relaxing it with the learned potential PET-OMat"}, "values": {"gap_slope_with_pressure_meV_per_GPa": -4.8, "gap_slope_with_log_volume_eV": 0.14, "least_direct_gap_slope_with_log_volume_eV": 0.35, "hydrostatic_bulk_modulus_GPa": 28.3}, "ground_state": {"method": "r²SCAN+rVV10", "program": "dft", "energy_above_hull_meV_per_atom": 27, "band_gap_eV": 0.99, "band_gap_with_spin_orbit_eV": 1.0, "magnetic_order": "none"}, "notes_on_the_results": {"notes": ["With 2% less and more volume (steps of 0.02 in ln V), and the shape and atoms relaxed, the pressure changes by +0.63 and −0.50 GPa, which is a bulk modulus of 28.3 GPa. Each 1% of volume changes a by 0.19%, b by 0.02% and c by 0.79%, and the angles too.", "The r²SCAN+rVV10 gap changes by −2 meV when squeezed and by +3 meV when stretched, so dE/d ln V is 0.14 eV and dE/dP is −4.8 meV per GPa.", "The least direct gap changes by −7 meV when squeezed and by +7 meV when stretched, so its dE/d ln V is 0.35 eV and its dE/dP is −12.2 meV per GPa.", "A slope of under 1 eV in the volume is within the method's error, so even its sign is unsure.", "The remaining notes are on the crystal's structure and ground state.", "In our tests on compounds of Rh, Ir, Pd, Pt or Au with oxygen or a halogen, so narrow a gap in r²SCAN+rVV10 was typically 45 to 65% narrower than HSE06's, which may itself be too wide."]}, "run_times": {"this_property": ["r²SCAN+rVV10 relaxation in a fixed cell, 9 runs (11 atoms, 300 k-points): from 8 s (1 step) to 20 s (6 steps) on 16 vCPUs (AMD EPYC), summing to 2.0 min.", "r²SCAN+rVV10 single point with band energies, 3 runs (11 atoms, bands at 74 k-points): from 8 s (60 k-points) to 9 s (64 k-points) on 4 vCPUs (AMD EPYC), summing to 26 s.", "Together these used 34 vCPU-minutes."]}}